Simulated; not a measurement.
{"series": "Ions by the loss of Br from CHClₙBr, in the gas", "what_changes": "the number of Cl ligands, n", "about": "These values are gathered from the members' own records, and the series may have further members that aren't given here. A pair of members is compared in the methods that have both. The methods disagree on it if two put it in opposite orders, each by more than any stated margin, and it's otherwise too close to tell if one is within that margin. Signs are counted likewise. A percentage is null where the mean size is within the margin. Agreement between methods doesn't show that they're right.", "quantities": [{"quantity": "the threshold at 0 K of dissociative attachment, with the electron on what is lost, in eV", "methods_and_checks": ["A threshold is the least energy that an electron has to bring for the parts at rest, with no barrier or resonance calculated, and a negative one means that the step gives out energy. Single points in PySCF, in a triple-zeta basis with diffuse functions (quadruple zeta for CCSD(T)), on ωB97X-D3(BJ) structures, with a shared spin–orbit shift and, unless the value is vertical, zero-point energy. A member may never have been made. Each ion has the lowest form that any start reached. Other isomers weren't searched for, and may lie lower. Thresholds of attachment aren't checked against measurements."], "members": [{"member": "e⁻ + CHBr → CH + Br⁻", "note": "The methods disagree on the spin of CHBr: the triplet is lower in PBE0-D3(BJ), by up to 0.05 eV. The relaxed CHBr is taken as the singlet in every method. In the reference determinant of CCSD(T), CHBr is a mixture of spins (⟨S²⟩ is 0.43, against 0.00 for a pure singlet), which makes CCSD(T) less sure.", "ωB97M-V": 0.08, "PBE0-D3(BJ)": 0.18, "r²SCAN-D4": 0.34, "B2GP-PLYP-D3(BJ)": 0.01, "CCSD(T)": 0.01}, {"member": "e⁻ + CHClBr → CHCl + Br⁻", "note": "The methods disagree on the spin of CHCl: the triplet is lower in PBE0-D3(BJ), by up to 0.04 eV. The relaxed CHCl is taken as the singlet in every method. In the reference determinant of CCSD(T), CHCl is a mixture of spins (⟨S²⟩ is 0.42, against 0.00 for a pure singlet), which makes CCSD(T) less sure.", "ωB97M-V": -0.37, "PBE0-D3(BJ)": 0.0, "r²SCAN-D4": -0.18, "B2GP-PLYP-D3(BJ)": -0.23, "CCSD(T)": -0.35}, {"member": "e⁻ + CHCl2Br → CHCl2 + Br⁻", "ωB97M-V": -0.79, "PBE0-D3(BJ)": -0.84, "r²SCAN-D4": -0.98, "B2GP-PLYP-D3(BJ)": -0.8, "CCSD(T)": -0.77}], "agreement": {"margin": 0.05, "all methods": {"on_each_member's_sign": {"agree": 1, "disagree": 0, "too_close_to_tell": 2}, "on_each_pair's_order": {"agree": 3, "disagree": 0}}, "PBE0-D3(BJ) against ωB97M-V": {"on_each_member's_sign": {"agree": 2, "disagree": 0, "too_close_to_tell": 1}, "on_each_pair's_order": {"agree": 3, "disagree": 0}, "mean_difference": 0.14, "mean_absolute_difference_as_percent_of_the_mean_size": 41.9, "mean_absolute_difference_in_changes_between_members_as_percent_of_their_mean_size": 48.3}, "r²SCAN-D4 against ωB97M-V": {"on_each_member's_sign": {"agree": 3, "disagree": 0}, "on_each_pair's_order": {"agree": 3, "disagree": 0}, "mean_difference": 0.0867, "mean_absolute_difference_as_percent_of_the_mean_size": 51.6, "mean_absolute_difference_in_changes_between_members_as_percent_of_their_mean_size": 51.7}, "B2GP-PLYP-D3(BJ) against ωB97M-V": {"on_each_member's_sign": {"agree": 2, "disagree": 0, "too_close_to_tell": 1}, "on_each_pair's_order": {"agree": 3, "disagree": 0}, "mean_difference": 0.02, "mean_absolute_difference_as_percent_of_the_mean_size": 17.7, "mean_absolute_difference_in_changes_between_members_as_percent_of_their_mean_size": 24.1}, "CCSD(T) against ωB97M-V": {"on_each_member's_sign": {"agree": 2, "disagree": 0, "too_close_to_tell": 1}, "on_each_pair's_order": {"agree": 3, "disagree": 0}, "mean_difference": -0.01, "mean_absolute_difference_as_percent_of_the_mean_size": 8.9, "mean_absolute_difference_in_changes_between_members_as_percent_of_their_mean_size": 10.3}}}, {"quantity": "the threshold at 0 K of dissociative ionisation, in eV", "methods_and_checks": ["A threshold is the least energy that an electron has to bring for the parts at rest, with no barrier or resonance calculated, and a negative one means that the step gives out energy. Single points in PySCF, in a triple-zeta basis with diffuse functions (quadruple zeta for CCSD(T)), on ωB97X-D3(BJ) structures, with a shared spin–orbit shift and, unless the value is vertical, zero-point energy. A member may never have been made. Each ion has the lowest form that any start reached. Other isomers weren't searched for, and may lie lower. The check that follows covers only the members that are marked as within it. On 16 measured thresholds of dissociative ionisation (of halomethanes, three hydrides and three carbonyls), ωB97M-V is off by a mean of 0.25 eV (2.1%), which passes the limit of 3% that was set beforehand, as do its trends."], "members": [{"member": "e⁻ + CHBr → CH⁺ + Br + 2 e⁻", "note": "It's within the check. The methods disagree on the spin of CHBr: the triplet is lower in PBE0-D3(BJ), by up to 0.05 eV. The relaxed CHBr is taken as the singlet in every method. In the reference determinant of CCSD(T), CHBr is a mixture of spins (⟨S²⟩ is 0.43, against 0.00 for a pure singlet), which makes CCSD(T) less sure.", "ωB97M-V": 13.98, "PBE0-D3(BJ)": 14.43, "r²SCAN-D4": 14.61, "B2GP-PLYP-D3(BJ)": 14.02, "CCSD(T)": 13.86}, {"member": "e⁻ + CHClBr → CHCl⁺ + Br + 2 e⁻", "ωB97M-V": 12.0, "PBE0-D3(BJ)": 12.25, "r²SCAN-D4": 12.23, "B2GP-PLYP-D3(BJ)": 12.01, "CCSD(T)": 12.04}], "agreement": {"margin": 0.05, "all methods": {"on_each_member's_sign": {"agree": 2, "disagree": 0}, "on_each_pair's_order": {"agree": 1, "disagree": 0}}, "PBE0-D3(BJ) against ωB97M-V": {"on_each_member's_sign": {"agree": 2, "disagree": 0}, "on_each_pair's_order": {"agree": 1, "disagree": 0}, "mean_difference": 0.35, "mean_absolute_difference_as_percent_of_the_mean_size": 2.7, "mean_absolute_difference_in_changes_between_members_as_percent_of_their_mean_size": 10.1}, "r²SCAN-D4 against ωB97M-V": {"on_each_member's_sign": {"agree": 2, "disagree": 0}, "on_each_pair's_order": {"agree": 1, "disagree": 0}, "mean_difference": 0.43, "mean_absolute_difference_as_percent_of_the_mean_size": 3.3, "mean_absolute_difference_in_changes_between_members_as_percent_of_their_mean_size": 20.2}, "B2GP-PLYP-D3(BJ) against ωB97M-V": {"on_each_member's_sign": {"agree": 2, "disagree": 0}, "on_each_pair's_order": {"agree": 1, "disagree": 0}, "mean_difference": 0.025, "mean_absolute_difference_as_percent_of_the_mean_size": 0.2, "mean_absolute_difference_in_changes_between_members_as_percent_of_their_mean_size": 1.5}, "CCSD(T) against ωB97M-V": {"on_each_member's_sign": {"agree": 2, "disagree": 0}, "on_each_pair's_order": {"agree": 1, "disagree": 0}, "mean_difference": -0.04, "mean_absolute_difference_as_percent_of_the_mean_size": 0.6, "mean_absolute_difference_in_changes_between_members_as_percent_of_their_mean_size": 8.1}}}, {"quantity": "the threshold at 0 K of dissociative attachment, with the electron on what remains, in eV", "methods_and_checks": ["A threshold is the least energy that an electron has to bring for the parts at rest, with no barrier or resonance calculated, and a negative one means that the step gives out energy. Single points in PySCF, in a triple-zeta basis with diffuse functions (quadruple zeta for CCSD(T)), on ωB97X-D3(BJ) structures, with a shared spin–orbit shift and, unless the value is vertical, zero-point energy. A member may never have been made. Each ion has the lowest form that any start reached. Other isomers weren't searched for, and may lie lower. Thresholds of attachment aren't checked against measurements."], "members": [{"member": "e⁻ + CHBr → CH⁻ + Br", "note": "The methods disagree on the spin of CHBr: the triplet is lower in PBE0-D3(BJ), by up to 0.05 eV. The relaxed CHBr is taken as the singlet in every method. In the reference determinant of CCSD(T), CHBr is a mixture of spins (⟨S²⟩ is 0.43, against 0.00 for a pure singlet), which makes CCSD(T) less sure.", "ωB97M-V": 2.07, "PBE0-D3(BJ)": 2.05, "r²SCAN-D4": 2.14, "B2GP-PLYP-D3(BJ)": 2.05, "CCSD(T)": 2.07}, {"member": "e⁻ + CHClBr → CHCl⁻ + Br", "ωB97M-V": 1.69, "PBE0-D3(BJ)": 1.92, "r²SCAN-D4": 1.85, "B2GP-PLYP-D3(BJ)": 1.76, "CCSD(T)": 1.68}], "agreement": {"margin": 0.05, "all methods": {"on_each_member's_sign": {"agree": 2, "disagree": 0}, "on_each_pair's_order": {"agree": 1, "disagree": 0}}, "PBE0-D3(BJ) against ωB97M-V": {"on_each_member's_sign": {"agree": 2, "disagree": 0}, "on_each_pair's_order": {"agree": 1, "disagree": 0}, "mean_difference": 0.105, "mean_absolute_difference_as_percent_of_the_mean_size": 6.6, "mean_absolute_difference_in_changes_between_members_as_percent_of_their_mean_size": 65.8}, "r²SCAN-D4 against ωB97M-V": {"on_each_member's_sign": {"agree": 2, "disagree": 0}, "on_each_pair's_order": {"agree": 1, "disagree": 0}, "mean_difference": 0.115, "mean_absolute_difference_as_percent_of_the_mean_size": 6.1, "mean_absolute_difference_in_changes_between_members_as_percent_of_their_mean_size": 23.7}, "B2GP-PLYP-D3(BJ) against ωB97M-V": {"on_each_member's_sign": {"agree": 2, "disagree": 0}, "on_each_pair's_order": {"agree": 1, "disagree": 0}, "mean_difference": 0.025, "mean_absolute_difference_as_percent_of_the_mean_size": 2.4, "mean_absolute_difference_in_changes_between_members_as_percent_of_their_mean_size": 23.7}, "CCSD(T) against ωB97M-V": {"on_each_member's_sign": {"agree": 2, "disagree": 0}, "on_each_pair's_order": {"agree": 1, "disagree": 0}, "mean_difference": -0.005, "mean_absolute_difference_as_percent_of_the_mean_size": 0.3, "mean_absolute_difference_in_changes_between_members_as_percent_of_their_mean_size": 2.6}}}]}